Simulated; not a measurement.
{"material": "Ag(111) on Li₂SiO₃(100) (lithium metasilicate structure)", "family": "metal films on oxides and halides", "design": {"metal": "Ag(111)", "substrate": "Li2SiO3(100)"}, "interface": "Ag(111) on Li₂SiO₃(100) (lithium metasilicate structure)", "metal_structure": "fcc", "model": "A clean film on a clean face, at 0 K. It is strained to a common cell with at least six of its atoms to a layer, and never to a smaller one or a multiple of that, even where the two lattices match, so it usually meets the face at many different sites. The work of adhesion is the work to part them, or twice the metal's surface energy if that is less. The contact angle follows from it by the Young–Dupré equation.", "method": "r²SCAN+rVV10 with PAW at 450 eV, in the DFT code. The learned potential PET-MAD searched for the face's reconstruction and the film's placing, and DFT relaxed the lowest that it found, with the ceramic's lower half held and the film's outer layers rigid. There is no dipole correction. Each material's crystal and surface energy, and an insulator's band edges, were calculated once beforehand, and aren't among this design's timed runs.", "check_against_measurements": {"summary": "The work of adhesion was compared with published wetting, mostly read at second hand (Harding 1970, Ogino 1973, Li 1992, Gladkikh 2015, and others). Nearly all is of liquid drops, whose works were divided by 0.78, the median ratio of the liquids' measured tensions to the calculated surface energies. On 46 pairs, changes were 0.73 J/m² off, against 0.84 for predicting none, but changes of substrate alone were no better than predicting none, and Fe, Co and Ni on silica came out about 1 J/m² too low. So the least change is supported only for a change of metal. A single contact angle, fitted to all pairs, does better, at 0.60. Pairs that reacted in the laboratory were left out, though some are allowed here, such as Ti on MgO. The angle was not scored, and the height and the barrier are unchecked. Three pairs that were found later, on Y₂O₃ and BaTiO₃, were missed by 0.4 to 0.6 J/m², and leave those figures nearly as they are. Only 16 of the listed crystals were compared, so the rest are unchecked, as are films of Sb, Bi and compounds.", "properties": {"work of adhesion": {"bar": "missed, with an error in a change of 0.73 J/m² where at most 0.45 was allowed, and 73% of signs right where 80% were needed", "least_change_taken_as_resolved": "0.8 J/m²"}}, "failed": {"a work of adhesion's change between two substrates": "an error in a change of 0.68 J/m², against a bar of 0.45 and 0.60 for predicting no change"}}, "work_of_adhesion_J_per_m2": 0.46, "work_to_part_J_per_m2": 0.46, "work_to_part_before_sides_relax_J_per_m2": 0.5, "work_to_part_by_PET_MAD_J_per_m2": 0.23, "given_back_as_sides_relax_J_per_m2": {"film": 0.03, "ceramic": 0.01}, "contact_angle_degrees": 129, "metal_surface_energy_J_per_m2": 1.24, "ceramic_surface_energy_mean_of_both_faces_J_per_m2": 0.81, "first_layer_above_highest_ceramic_atom_angstrom": 2.58, "first_layer_to_nearest_ceramic_atom": {"Ag–Li": {"least_angstrom": 2.77, "mean_angstrom": 2.97, "film_atoms": 10, "film_atoms_near_the_least": 7, "near_means_within_angstrom": 0.35}, "Ag–O": {"least_angstrom": 2.66, "mean_angstrom": 3.09, "film_atoms": 10, "film_atoms_near_the_least": 5, "near_means_within_angstrom": 0.35}, "Ag–Si": {"least_angstrom": 4.0, "mean_angstrom": 4.34, "film_atoms": 10, "film_atoms_near_the_least": 4, "near_means_within_angstrom": 0.35}}, "in_the_top_angstrom_of_a_cell_of_the_bare_face": "2 Li and 2 O", "area_angstrom2": 74.5, "film_principal_strains": [0.0697, -0.0317], "angle_as_laid_between_film_shortest_in_plane_bond_and_face_shortest_repeat_degrees": 0.0, "k_mesh": [5, 2, 1], "electron_barrier_with_HSE06_edges_eV": 3.66, "ceramic_HSE06_gap_on_its_mesh_eV": 7.23, "barrier_range_over_the_middle_atoms_eV": 0.19, "barrier_definition": "The bulk's HSE06 conduction edge, lined up on the electrostatic potential at the slab's middle atoms, less the slab's r²SCAN+rVV10 Fermi level. The range is the span of those atoms' line-ups. That span is between single sites of a thin, relaxed slab, and isn't the mean's error. In 173 test designs the innermost atoms alone moved the mean by at most about 0.25 eV.", "bulk_HSE06_and_r2SCAN_edges_seconds_on_16_CPUs": 12, "crystals": ["Li₂SiO₃ is indexed in Cmc21, with a = 9.319 Å, b = 5.339 Å, c = 4.650 Å, as DFT relaxed it. It started from the Crystallography Open Database's entry 1572506, which PET-MAD relaxed first."], "structure_relaxed_by_PET_MAD": {"cell_angstrom": [[-5.339, 0.0, 0.0], [0.0, -13.951, 0.0], [0.0, 0.0, 28.334]], "elements": ["Li", "Li", "Li", "Li", "Li", "Li", "O", "O", "O", "O", "O", "O", "Si", "Si", "Si", "Si", "Si", "Si", "O", "O", "O", "O", "O", "O", "O", "O", "O", "O", "O", "O", "Li", "Li", "Li", "Li", "Li", "Li", "Li", "Li", "Li", "Li", "Li", "Li", "O", "O", "O", "O", "O", "O", "Si", "Si", "Si", "Si", "Si", "Si", "O", "O", "O", "O", "O", "O", "O", "O", "O", "O", "O", "O", "Li", "Li", "Li", "Li", "Li", "Li", "Ag", "Ag", "Ag", "Ag", "Ag", "Ag", "Ag", "Ag", "Ag", "Ag", "Ag", "Ag", "Ag", "Ag", "Ag", "Ag", "Ag", "Ag", "Ag", "Ag", "Ag", "Ag", "Ag", "Ag", "Ag", "Ag", "Ag", "Ag", "Ag", "Ag", "Ag", "Ag", "Ag", "Ag", "Ag", "Ag", "Ag", "Ag", "Ag", "Ag"], "positions_angstrom": [[-4.538, -6.996, 5.5], [-4.538, -2.346, 5.5], [-4.538, -11.646, 5.5], [-0.801, -9.321, 5.5], [-0.801, -4.671, 5.5], [-0.801, -0.02, 5.5], [-4.352, -8.863, 5.651], [-4.352, -4.212, 5.651], [-4.352, -13.513, 5.651], [-0.987, -6.538, 5.651], [-0.987, -1.887, 5.651], [-0.987, -11.188, 5.651], [-1.743, -6.943, 6.988], [-1.743, -2.292, 6.988], [-1.743, -11.593, 6.988], [-3.597, -9.268, 6.988], [-3.597, -4.618, 6.988], [-3.597, -13.919, 6.988], [-2.046, -8.6, 6.983], [-2.046, -3.95, 6.983], [-2.046, -13.251, 6.983], [-3.294, -6.275, 6.983], [-3.294, -1.625, 6.983], [-3.294, -10.926, 6.983], [-1.012, -6.565, 8.359], [-1.012, -1.914, 8.359], [-1.012, -11.215, 8.359], [-4.328, -8.89, 8.359], [-4.328, -4.24, 8.359], [-4.328, -13.541, 8.359], [-0.838, -9.295, 8.622], [-0.838, -4.645, 8.622], [-0.838, -13.946, 8.622], [-4.501, -6.97, 8.622], [-4.501, -2.32, 8.622], [-4.501, -11.621, 8.622], [-1.848, -6.962, 10.029], [-1.838, -2.338, 10.022], [-1.848, -11.618, 10.023], [-3.507, -9.296, 10.026], [-3.509, -4.647, 10.033], [-3.504, -13.956, 10.024], [-1.656, -8.887, 10.332], [-1.646, -4.256, 10.322], [-1.66, -13.53, 10.32], [-3.709, -6.563, 10.34], [-3.687, -1.924, 10.336], [-3.704, -11.212, 10.324], [-4.433, -6.948, 11.706], [-4.436, -2.301, 11.692], [-4.43, -11.598, 11.689], [-0.928, -9.278, 11.695], [-0.931, -4.615, 11.701], [-0.93, -13.928, 11.678], [-4.722, -8.605, 11.716], [-4.716, -3.956, 11.721], [-4.724, -13.254, 11.704], [-0.64, -6.274, 11.741], [-0.643, -1.633, 11.673], [-0.641, -10.934, 11.711], [-3.669, -6.556, 13.052], [-3.708, -1.868, 13.045], [-3.669, -11.189, 13.028], [-1.685, -8.868, 13.039], [-1.699, -4.168, 13.023], [-1.69, -13.552, 13.03], [-3.484, -9.314, 13.18], [-3.471, -4.669, 13.225], [-3.502, 0.004, 13.19], [-1.868, -7.001, 13.194], [-1.89, -2.29, 13.156], [-1.876, -11.658, 13.208], [-6.848, -11.587, 15.958], [-4.175, -10.213, 15.807], [-6.788, -14.362, 15.686], [-4.188, -12.985, 15.871], [-6.809, -17.194, 15.802], [-4.118, -15.79, 15.634], [-6.829, -19.964, 15.886], [-4.207, -18.563, 15.943], [-6.782, -22.766, 15.656], [-4.136, -21.337, 15.67], [-3.188, -11.588, 18.198], [-5.812, -10.177, 18.158], [-3.108, -14.394, 18.085], [-5.83, -13.004, 18.184], [-3.138, -17.153, 18.142], [-5.764, -15.77, 18.053], [-3.164, -19.977, 18.174], [-5.854, -18.562, 18.208], [-3.103, -22.745, 18.056], [-5.774, -21.372, 18.094], [-4.819, -11.592, 20.481], [-2.15, -10.197, 20.481], [-4.819, -14.382, 20.481], [-2.15, -12.987, 20.481], [-4.819, -17.172, 20.481], [-2.15, -15.777, 20.481], [-4.819, -19.963, 20.481], [-2.15, -18.568, 20.481], [-4.819, -22.753, 20.481], [-2.15, -21.358, 20.481], [-6.599, -11.592, 22.834], [-3.929, -10.197, 22.834], [-6.599, -14.382, 22.834], [-3.929, -12.987, 22.834], [-6.599, -17.172, 22.834], [-3.929, -15.777, 22.834], [-6.599, -19.963, 22.834], [-3.929, -18.568, 22.834], [-6.599, -22.753, 22.834], [-3.929, -21.358, 22.834]]}, "structure_relaxed_by_DFT": {"cell_angstrom": [[-5.339, 0.0, 0.0], [0.0, -13.951, 0.0], [0.0, 0.0, 28.334]], "elements": ["Li", "Li", "Li", "Li", "Li", "Li", "O", "O", "O", "O", "O", "O", "Si", "Si", "Si", "Si", "Si", "Si", "O", "O", "O", "O", "O", "O", "O", "O", "O", "O", "O", "O", "Li", "Li", "Li", "Li", "Li", "Li", "Li", "Li", "Li", "Li", "Li", "Li", "O", "O", "O", "O", "O", "O", "Si", "Si", "Si", "Si", "Si", "Si", "O", "O", "O", "O", "O", "O", "O", "O", "O", "O", "O", "O", "Li", "Li", "Li", "Li", "Li", "Li", "Ag", "Ag", "Ag", "Ag", "Ag", "Ag", "Ag", "Ag", "Ag", "Ag", "Ag", "Ag", "Ag", "Ag", "Ag", "Ag", "Ag", "Ag", "Ag", "Ag", "Ag", "Ag", "Ag", "Ag", "Ag", "Ag", "Ag", "Ag", "Ag", "Ag", "Ag", "Ag", "Ag", "Ag", "Ag", "Ag", "Ag", "Ag", "Ag", "Ag"], "positions_angstrom": [[-4.538, -6.996, 5.5], [-4.538, -2.346, 5.5], [-4.538, -11.646, 5.5], [-0.801, -9.321, 5.5], [-0.801, -4.671, 5.5], [-0.801, -0.02, 5.5], [-4.352, -8.863, 5.651], [-4.352, -4.212, 5.651], [-4.352, -13.513, 5.651], [-0.987, -6.538, 5.651], [-0.987, -1.887, 5.651], [-0.987, -11.188, 5.651], [-1.743, -6.943, 6.988], [-1.743, -2.292, 6.988], [-1.743, -11.593, 6.988], [-3.597, -9.268, 6.988], [-3.597, -4.618, 6.988], [-3.597, -13.919, 6.988], [-2.046, -8.6, 6.983], [-2.046, -3.95, 6.983], [-2.046, -13.251, 6.983], [-3.294, -6.275, 6.983], [-3.294, -1.625, 6.983], [-3.294, -10.926, 6.983], [-1.012, -6.565, 8.359], [-1.012, -1.914, 8.359], [-1.012, -11.215, 8.359], [-4.328, -8.89, 8.359], [-4.328, -4.24, 8.359], [-4.328, -13.541, 8.359], [-0.838, -9.295, 8.622], [-0.838, -4.645, 8.622], [-0.838, -13.946, 8.622], [-4.501, -6.97, 8.622], [-4.501, -2.32, 8.622], [-4.501, -11.621, 8.622], [-1.841, -6.96, 10.045], [-1.835, -2.324, 10.04], [-1.843, -11.612, 10.041], [-3.514, -9.295, 10.044], [-3.507, -4.636, 10.046], [-3.508, -13.942, 10.046], [-1.653, -8.894, 10.322], [-1.634, -4.25, 10.302], [-1.644, -13.535, 10.312], [-3.708, -6.56, 10.322], [-3.695, -1.923, 10.331], [-3.713, -11.221, 10.308], [-4.429, -6.947, 11.693], [-4.432, -2.297, 11.7], [-4.427, -11.592, 11.689], [-0.927, -9.272, 11.694], [-0.932, -4.615, 11.69], [-0.929, -13.923, 11.686], [-4.72, -8.604, 11.694], [-4.72, -3.952, 11.718], [-4.723, -13.25, 11.71], [-0.636, -6.274, 11.716], [-0.639, -1.629, 11.686], [-0.639, -10.928, 11.708], [-3.662, -6.559, 13.033], [-3.69, -1.866, 13.043], [-3.653, -11.168, 13.011], [-1.683, -8.85, 13.031], [-1.718, -4.183, 13.001], [-1.702, -13.536, 13.023], [-3.484, -9.289, 13.199], [-3.486, -4.676, 13.228], [-3.504, 0.008, 13.22], [-1.858, -6.979, 13.211], [-1.881, -2.303, 13.187], [-1.872, -11.649, 13.202], [-6.834, -11.586, 15.947], [-4.158, -10.21, 15.826], [-6.78, -14.364, 15.718], [-4.172, -12.982, 15.881], [-6.808, -17.184, 15.84], [-4.122, -15.786, 15.666], [-6.813, -19.956, 15.885], [-4.195, -18.562, 15.937], [-6.76, -22.76, 15.68], [-4.117, -21.339, 15.706], [-3.179, -11.59, 18.159], [-5.81, -10.179, 18.127], [-3.111, -14.397, 18.073], [-5.829, -13.002, 18.147], [-3.144, -17.156, 18.118], [-5.77, -15.77, 18.062], [-3.157, -19.977, 18.135], [-5.849, -18.566, 18.17], [-3.1, -22.746, 18.051], [-5.776, -21.372, 18.08], [-4.82, -11.593, 20.405], [-2.15, -10.198, 20.405], [-4.82, -14.383, 20.405], [-2.15, -12.988, 20.405], [-4.82, -17.173, 20.405], [-2.15, -15.778, 20.405], [-4.82, -19.964, 20.405], [-2.15, -18.568, 20.405], [-4.82, -22.754, 20.405], [-2.15, -21.359, 20.405], [-6.6, -11.593, 22.758], [-3.93, -10.198, 22.758], [-6.6, -14.383, 22.758], [-3.93, -12.988, 22.758], [-6.6, -17.173, 22.758], [-3.93, -15.778, 22.758], [-6.6, -19.964, 22.758], [-3.93, -18.568, 22.758], [-6.6, -22.754, 22.758], [-3.93, -21.359, 22.758]]}, "run_times": ["search of a film's placings with PET-MAD (112 atoms): 84 s on 16 vCPUs (AMD EPYC).", "r²SCAN+rVV10 relaxation of a slab, 5 runs (40 to 112 atoms): 58 to 185 s each on 16 vCPUs (AMD EPYC, Intel Xeon).", "r²SCAN+rVV10 levels of a slab (112 atoms): 97 s on 16 vCPUs (AMD EPYC)."]}